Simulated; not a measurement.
{"formula": "ZrWMo14", "space_group": "Cmmm", "property": "orbital make-up of the electronic states", "method": {"name": "r²SCAN, with Löwdin's projections of the states", "program": "our DFT code", "known_error": "In our tests on 61 crystals, our DFT code and VASP agreed within 0.05 eV on a centre and 1 point on a share nine times in ten, but another choice of orbitals often changes a share by 10 to 60% of itself, and typically moves a centre by 0.1 eV, or by 0.3 for an early metal's d and 0.7 for a metal's p."}, "notes": ["Our DFT code projects the states on free atoms' orbitals, made orthogonal by Löwdin's method, and our own script averages over energy, so counts and shares are approximate.", "A shell's centre is the mean energy of the middle 80% of its filled states, over all its element's atoms, and its marks are the means around their 10% and 90% points. Its count includes its share of the bonds, so a formally empty shell has one too.", "Energies are from the Fermi level, and states are counted down to −17 eV. A shell may have gaps between its marks, so its centre is a mean and needn't be a level. Weight in a distant band can pull a mark far out, and the centre too.", "Densities of states are of both spins, and are converged to about 5%, except beside narrow peaks and in dips. Those at the Fermi level are averaged over about 0.1 eV, so beside a steep edge they take in its tail.", "The rest of the states lies in shells that aren't named, such as most elements' outer s, or in no orbital, as between the atoms. Most metals' empty p shells aren't projected on, so their neighbours' counts and shares take in part of that weight.", "These states are calculated without spin–orbit coupling, which would split W 5d."], "values": {"filled_shells": {"Zr 4d": {"electrons_per_atom": 3.1, "centre_eV": -2.42, "lower_mark_eV": -4.5, "upper_mark_eV": -0.8}, "W 5d": {"electrons_per_atom": 4.8, "centre_eV": -2.78, "lower_mark_eV": -4.5, "upper_mark_eV": -1.1}, "Mo 4d": {"electrons_per_atom": 5.2, "centre_eV": -2.79, "lower_mark_eV": -4.6, "upper_mark_eV": -1.0}}, "states_at_the_fermi_level_per_eV_per_atom": 0.49, "mean_states_per_eV_per_atom_in_ranges_from_the_fermi_level": {"−1.5 to 0 eV": 0.75, "−0.3 to 0 eV": 0.51, "0 to 0.3 eV": 0.57, "0 to 1.5 eV": 0.85}, "shares_at_the_fermi_level_percent": {"Mo 4d": 79, "W 5d": 4, "Zr 4d": 3, "the rest": 14}, "states_at_the_fermi_level_per_eV_per_atom_of_its_element": {"Zr 4d": 0.23, "W 5d": 0.34, "Mo 4d": 0.44}}, "structure": {"cell": {"a": 6.34, "b": 8.972, "c": 8.969}, "sites": [["Zr", "2a", 0, 0, 0], ["W", "2b", 0.5, 0, 0], ["Mo", "2c", 0.5, 0, 0.5], ["Mo", "2d", 0, 0, 0.5], ["Mo", "4e", 0.25, 0.25, 0], ["Mo", "4f", 0.25, 0.25, 0.5], ["Mo", "8n", 0, 0.2509, 0.2521], ["Mo", "8o", 0.2529, 0, 0.2558]], "relaxed_in": "r²SCAN", "starting_structure": "a calculated one from the Alexandria database"}, "ground_state": {"method": "r²SCAN", "program": "our DFT code", "energy_above_hull_meV_per_atom": 19, "magnetic_order": "none"}, "notes_on_the_results": {"notes": ["Within 1.5 eV of the Fermi level the density of states, per eV and atom and averaged over about 0.1 eV, is highest (1.51) at the lower end of that range. Within 1.5 eV of the Fermi level it is lowest (0.43) at −0.35 eV."]}, "run_times": {"this_property": ["Our DFT code, r²SCAN single point with density of states (16 atoms, 196 k-points, 1,352-point k-mesh for the density of states): 75 s on 16 vCPUs (Intel Xeon)."]}}